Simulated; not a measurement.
{"formula": "ZrBi2", "space_group": "I4/mcm", "property": "Bader charges", "method": {"name": "r²SCAN+rVV10, with Bader's analysis of the density", "program": "our DFT code", "known_error": "In our tests on over 100 crystals, our DFT code's and VASP's mean charges of an element differed by 0.01 e in the median, and by about 0.3 e at most, in perchlorates, where our DFT code's match a calculation with all the electrons."}, "notes": ["A Bader charge is not an oxidation state: in a salt it's usually smaller, and in an alloy it also counts how the atoms share the space.", "Our own script averages the atoms' charges, and gives any maximum of the density on a bond between two like atoms of a non-metal or metalloid to those atoms.", "Electrons between the atoms, as in an electride, count as an atom's unless the density has a maximum there.", "The values leave out spin–orbit coupling."], "caution": "The crystal's structure or ground state is in some doubt; see the notes after the results.", "values": {"mean_charges_e": {"Zr": 1.16, "Bi": -0.58}, "mean_basin_volumes_Å3": {"Zr": 17.0, "Bi": 31.0}}, "structure": {"cell": {"a": 7.096, "c": 6.27}, "sites": [["Zr", "4a", 0, 0, 0.25], ["Bi", "8h", 0.1518, 0.6518, 0]], "relaxed_in": "r²SCAN+rVV10", "starting_structure": "a calculated one from the Alexandria database"}, "ground_state": {"method": "r²SCAN+rVV10", "program": "our DFT code", "energy_above_hull_meV_per_atom": 6, "magnetic_order": "none"}, "notes_on_the_results": {"notes": ["The remaining notes are on the crystal's structure and ground state.", "The crystal lies 6 meV per atom above another structure of this formula, one from the Materials Project in space group Pnnm.", "Spin–orbit coupling takes the ground state's density of states at the Fermi level from 0.21 to 0.34 per eV per atom."]}, "run_times": {"this_property": ["Our DFT code, r²SCAN+rVV10 single point with Bader charges (6 atoms, 576 k-points): 21 s on 4 vCPUs (AMD EPYC)."]}}